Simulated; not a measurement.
{"material": "amorphous Al₀.₉Ba₀.₁O₁.₀₅N₀.₂₆ on 4H-SiC", "family": "amorphous insulators on GaN and silicon carbide", "design": {"channel": "4H-SiC", "host": "Al", "guest": "Ba", "share": 0.1, "nitrogen": 0.2}, "what": "one periodic stack of amorphous Al₀.₉Ba₀.₁O₁.₀₅N₀.₂₆ and 4H-SiC(0001), with two interfaces", "formula": "Al45Ba5C120H24N15O62Si120", "method": "Quenched from the melt with the learned potential PET-MAD, and partly relaxed in r²SCAN with the channel's inner planes held. The barriers use this stack's line-up, HSE06 edges for the channel, and dielectric-dependent PBE0 edges for the vibrating glass. The channel is two mirrored halves, whose backs are capped with hydrogen and face each other across a gap.", "check_against_measurements": {"summary": "Barriers for holes were compared with 18 photoemission values from three groups, mostly of simple oxides on GaN. A change of insulator within one group's values was 0.63 eV off, against 1.03 eV for predicting no change, but among the metal oxides alone it was hardly better than predicting no change. Barriers for electrons failed the same check (1.6 eV off, no better than no change), and oxynitrides, the interface's own dipole and the other properties are unchecked.", "properties": {"barrier for holes": {"bar": "missed, with an error in a change of 0.63 eV, where 0.5 was allowed and predicting no change gives 1.03", "least_change_taken_as_resolved": "0.65 eV"}}, "failed": {"barrier for electrons": "an error in a change of 1.63 eV, against a bar of 0.50 and 1.60 for predicting no change"}}, "known_limit": "Against 12 measured cases on GaN and SiC, ten of this method's conduction edges were within about 0.8 eV, as often high as low. MgO's was about 3 eV too low, and that of an oxide of Al and Ti 1.5 eV too high. So a change in the barrier for electrons between insulators was no better than predicting none.", "caveats": ["By our own rule, a cell is partly crystallised if its cations' strongest Bragg peak is over half a perfect crystal's. Glassy ones have 0.15 to 0.4 of it, and some lie between.", "The hybrid's gaps of these glasses can miss those of real films by about 2 eV either way. Silica's is 9.9 eV against a measured 8.9 (Afanas'ev and Stesmans, 2000), and MgO's barriers on GaN are 2.3 eV for holes and 0.1 for electrons, against a measured 1.2 and 2.8 (Supardan and colleagues, 2019)."], "against_photoemission": "This very pair wasn't compared. In the check's Al₂O₃ on 4H-SiC, the insulator's conduction edge over the channel's valence edge is 0.82 eV below one group's measured value, and the barrier for holes is 0.71 eV above one group's measured value. Nitrogen moves the valence edge, and this design may miss by another amount.", "quench_ps": 13.8, "partly_crystallised": false, "strongest_bragg_peak_of_the_cations": 0.232, "barriers_ev": {"electrons": 0.367, "holes": 1.916}, "r2scan_gap_at_one_k_point_ev": 2.914, "largest_force_left_ev_angstrom": 0.048, "structure_from_learned_potential": {"lattice_angstrom": [[9.228, 5.328, 0.0], [-9.228, 5.328, 0.0], [0.0, 0.0, 46.238]], "sites_fractional": [["Si", 0.9987, 0.4998, 0.5922], ["Si", 0.1628, 0.8303, 0.589], ["Si", 0.9961, 0.9981, 0.5926], ["Si", 0.1603, 0.329, 0.5944], ["Si", 0.3332, 0.6682, 0.5927], ["Si", 0.3284, 0.1661, 0.5932], ["Si", 0.5016, 0.502, 0.5928], ["Si", 0.6645, 0.8362, 0.5935], ["Si", 0.4998, 0.0018, 0.5928], ["Si", 0.6658, 0.3358, 0.5968], ["Si", 0.8309, 0.6673, 0.5898], ["Si", 0.8337, 0.1669, 0.5933], ["C", 0.1661, 0.6651, 0.5782], ["C", 0.3309, 0.001, 0.579], ["C", 0.164, 0.1662, 0.5794], ["C", 0.3309, 0.498, 0.5809], ["C", 0.4987, 0.8344, 0.5787], ["C", 0.4973, 0.3326, 0.5805], ["C", 0.665, 0.6685, 0.5787], ["C", 0.8313, 0.9998, 0.5789], ["C", 0.6671, 0.1698, 0.5804], ["C", 0.8319, 0.5, 0.5792], ["C", 0.9978, 0.8334, 0.5778], ["C", 0.9992, 0.3343, 0.5793], ["Si", 0.1668, 0.6661, 0.5377], ["Si", 0.3334, 0.0007, 0.538], ["Si", 0.1664, 0.167, 0.5385], ["Si", 0.3327, 0.4992, 0.5389], ["Si", 0.5002, 0.8338, 0.5383], ["Si", 0.4996, 0.3329, 0.539], ["Si", 0.6661, 0.667, 0.5379], ["Si", 0.8326, 1.0, 0.5384], ["Si", 0.667, 0.1676, 0.5391], ["Si", 0.8325, 0.499, 0.5384], ["Si", 0.9994, 0.8336, 0.5373], ["Si", 0.9998, 0.3334, 0.5385], ["C", 0.1667, 0.5, 0.5247], ["C", 0.3333, 0.8333, 0.5247], ["C", 0.1667, 1.0, 0.5247], ["C", 0.3333, 0.3333, 0.5247], ["C", 0.5, 0.6667, 0.5247], ["C", 0.5, 0.1667, 0.5247], ["C", 0.6667, 0.5, 0.5247], ["C", 0.8333, 0.8333, 0.5247], ["C", 0.6667, 1.0, 0.5247], ["C", 0.8333, 0.3333, 0.5247], ["C", 0.0, 0.6667, 0.5247], ["C", 0.0, 0.1667, 0.5247], ["Si", 0.1667, 0.5, 0.4838], ["Si", 0.3333, 0.8333, 0.4838], ["Si", 0.1667, 1.0, 0.4838], ["Si", 0.3333, 0.3333, 0.4838], ["Si", 0.5, 0.6667, 0.4838], ["Si", 0.5, 0.1667, 0.4838], ["Si", 0.6667, 0.5, 0.4838], ["Si", 0.8333, 0.8333, 0.4838], ["Si", 0.6667, 1.0, 0.4838], ["Si", 0.8333, 0.3333, 0.4838], ["Si", 0.0, 0.6667, 0.4838], ["Si", 0.0, 0.1667, 0.4838], ["C", 0.1667, 0.6667, 0.4701], ["C", 0.3333, 0.0, 0.4701], ["C", 0.1667, 0.1667, 0.4701], ["C", 0.3333, 0.5, 0.4701], ["C", 0.5, 0.8333, 0.4701], ["C", 0.5, 0.3333, 0.4701], ["C", 0.6667, 0.6667, 0.4701], ["C", 0.8333, 0.0, 0.4701], ["C", 0.6667, 0.1667, 0.4701], ["C", 0.8333, 0.5, 0.4701], ["C", 0.0, 0.8333, 0.4701], ["C", 0.0, 0.3333, 0.4701], ["Si", 0.1667, 0.6667, 0.4293], ["Si", 0.3333, 0.0, 0.4293], ["Si", 0.1667, 0.1667, 0.4293], ["Si", 0.3333, 0.5, 0.4293], ["Si", 0.5, 0.8333, 0.4293], ["Si", 0.5, 0.3333, 0.4293], ["Si", 0.6667, 0.6667, 0.4293], ["Si", 0.8333, 0.0, 0.4293], ["Si", 0.6667, 0.1667, 0.4293], ["Si", 0.8333, 0.5, 0.4293], ["Si", 0.0, 0.8333, 0.4293], ["Si", 0.0, 0.3333, 0.4293], ["C", 1.0, 0.5, 0.4158], ["C", 0.1667, 0.8333, 0.4158], ["C", 0.0, 0.0, 0.4158], ["C", 0.1667, 0.3333, 0.4158], ["C", 0.3333, 0.6667, 0.4158], ["C", 0.3333, 0.1667, 0.4158], ["C", 0.5, 0.5, 0.4158], ["C", 0.6667, 0.8333, 0.4158], ["C", 0.5, 1.0, 0.4158], ["C", 0.6667, 0.3333, 0.4158], ["C", 0.8333, 0.6667, 0.4158], ["C", 0.8333, 0.1667, 0.4158], ["Si", 1.0, 0.5, 0.3749], ["Si", 0.1667, 0.8333, 0.3749], ["Si", 0.0, 0.0, 0.3749], ["Si", 0.1667, 0.3333, 0.3749], ["Si", 0.3333, 0.6667, 0.3749], ["Si", 0.3333, 0.1667, 0.3749], ["Si", 0.5, 0.5, 0.3749], ["Si", 0.6667, 0.8333, 0.3749], ["Si", 0.5, 1.0, 0.3749], ["Si", 0.6667, 0.3333, 0.3749], ["Si", 0.8333, 0.6667, 0.3749], ["Si", 0.8333, 0.1667, 0.3749], ["C", 0.1667, 0.6667, 0.3612], ["C", 0.3333, 0.0, 0.3612], ["C", 0.1667, 0.1667, 0.3612], ["C", 0.3333, 0.5, 0.3612], ["C", 0.5, 0.8333, 0.3612], ["C", 0.5, 0.3333, 0.3612], ["C", 0.6667, 0.6667, 0.3612], ["C", 0.8333, 0.0, 0.3612], ["C", 0.6667, 0.1667, 0.3612], ["C", 0.8333, 0.5, 0.3612], ["C", 0.0, 0.8333, 0.3612], ["C", 0.0, 0.3333, 0.3612], ["H", 0.1667, 0.6667, 0.3381], ["H", 0.3333, 0.0, 0.3381], ["H", 0.1667, 0.1667, 0.3381], ["H", 0.3333, 0.5, 0.3381], ["H", 0.5, 0.8333, 0.3381], ["H", 0.5, 0.3333, 0.3381], ["H", 0.6667, 0.6667, 0.3381], ["H", 0.8333, 0.0, 0.3381], ["H", 0.6667, 0.1667, 0.3381], ["H", 0.8333, 0.5, 0.3381], ["H", 0.0, 0.8333, 0.3381], ["H", 0.0, 0.3333, 0.3381], ["Si", 0.9989, 0.5029, 0.0008], ["Si", 0.1732, 0.8421, 0.9995], ["Si", 0.007, 0.0043, 0.0023], ["Si", 0.1686, 0.3371, 0.0002], ["Si", 0.3299, 0.6664, 0.9982], ["Si", 0.335, 0.1752, 0.9971], ["Si", 0.5069, 0.5142, 0.0002], ["Si", 0.6752, 0.8417, 0.9996], ["Si", 0.5061, 0.0116, 0.998], ["Si", 0.6703, 0.3394, 0.9994], ["Si", 0.8385, 0.6739, 0.0016], ["Si", 0.837, 0.1704, 0.0006], ["C", 0.1689, 0.6707, 0.0132], ["C", 0.3387, 0.0093, 0.0125], ["C", 0.1708, 0.1723, 0.0139], ["C", 0.3362, 0.5057, 0.0136], ["C", 0.5015, 0.8367, 0.0104], ["C", 0.5033, 0.3415, 0.0118], ["C", 0.6729, 0.6753, 0.0141], ["C", 0.8376, 0.0044, 0.0145], ["C", 0.6712, 0.1738, 0.0136], ["C", 0.8341, 0.5047, 0.0139], ["C", 0.005, 0.8371, 0.0147], ["C", 0.0022, 0.338, 0.0137], ["Si", 0.1676, 0.6674, 0.0542], ["Si", 0.3344, 0.0022, 0.0536], ["Si", 0.1679, 0.1677, 0.0545], ["Si", 0.3337, 0.5012, 0.0543], ["Si", 0.4998, 0.8337, 0.0533], ["Si", 0.5001, 0.3342, 0.0536], ["Si", 0.6676, 0.6682, 0.0548], ["Si", 0.8337, 0.0005, 0.0549], ["Si", 0.6671, 0.1679, 0.0543], ["Si", 0.8332, 0.5004, 0.0547], ["Si", 0.001, 0.8338, 0.055], ["Si", 0.0003, 0.334, 0.0545], ["C", 0.1667, 0.5, 0.068], ["C", 0.3333, 0.8333, 0.068], ["C", 0.1667, 1.0, 0.068], ["C", 0.3333, 0.3333, 0.068], ["C", 0.5, 0.6667, 0.068], ["C", 0.5, 0.1667, 0.068], ["C", 0.6667, 0.5, 0.068], ["C", 0.8333, 0.8333, 0.068], ["C", 0.6667, 1.0, 0.068], ["C", 0.8333, 0.3333, 0.068], ["C", 0.0, 0.6667, 0.068], ["C", 0.0, 0.1667, 0.068], ["Si", 0.1667, 0.5, 0.1089], ["Si", 0.3333, 0.8333, 0.1089], ["Si", 0.1667, 1.0, 0.1089], ["Si", 0.3333, 0.3333, 0.1089], ["Si", 0.5, 0.6667, 0.1089], ["Si", 0.5, 0.1667, 0.1089], ["Si", 0.6667, 0.5, 0.1089], ["Si", 0.8333, 0.8333, 0.1089], ["Si", 0.6667, 1.0, 0.1089], ["Si", 0.8333, 0.3333, 0.1089], ["Si", 0.0, 0.6667, 0.1089], ["Si", 0.0, 0.1667, 0.1089], ["C", 0.1667, 0.6667, 0.1225], ["C", 0.3333, 0.0, 0.1225], ["C", 0.1667, 0.1667, 0.1225], ["C", 0.3333, 0.5, 0.1225], ["C", 0.5, 0.8333, 0.1225], ["C", 0.5, 0.3333, 0.1225], ["C", 0.6667, 0.6667, 0.1225], ["C", 0.8333, 0.0, 0.1225], ["C", 0.6667, 0.1667, 0.1225], ["C", 0.8333, 0.5, 0.1225], ["C", 0.0, 0.8333, 0.1225], ["C", 0.0, 0.3333, 0.1225], ["Si", 0.1667, 0.6667, 0.1634], ["Si", 0.3333, 0.0, 0.1634], ["Si", 0.1667, 0.1667, 0.1634], ["Si", 0.3333, 0.5, 0.1634], ["Si", 0.5, 0.8333, 0.1634], ["Si", 0.5, 0.3333, 0.1634], ["Si", 0.6667, 0.6667, 0.1634], ["Si", 0.8333, 0.0, 0.1634], ["Si", 0.6667, 0.1667, 0.1634], ["Si", 0.8333, 0.5, 0.1634], ["Si", 0.0, 0.8333, 0.1634], ["Si", 0.0, 0.3333, 0.1634], ["C", 1.0, 0.5, 0.1769], ["C", 0.1667, 0.8333, 0.1769], ["C", 0.0, 0.0, 0.1769], ["C", 0.1667, 0.3333, 0.1769], ["C", 0.3333, 0.6667, 0.1769], ["C", 0.3333, 0.1667, 0.1769], ["C", 0.5, 0.5, 0.1769], ["C", 0.6667, 0.8333, 0.1769], ["C", 0.5, 1.0, 0.1769], ["C", 0.6667, 0.3333, 0.1769], ["C", 0.8333, 0.6667, 0.1769], ["C", 0.8333, 0.1667, 0.1769], ["Si", 1.0, 0.5, 0.2178], ["Si", 0.1667, 0.8333, 0.2178], ["Si", 0.0, 0.0, 0.2178], ["Si", 0.1667, 0.3333, 0.2178], ["Si", 0.3333, 0.6667, 0.2178], ["Si", 0.3333, 0.1667, 0.2178], ["Si", 0.5, 0.5, 0.2178], ["Si", 0.6667, 0.8333, 0.2178], ["Si", 0.5, 1.0, 0.2178], ["Si", 0.6667, 0.3333, 0.2178], ["Si", 0.8333, 0.6667, 0.2178], ["Si", 0.8333, 0.1667, 0.2178], ["C", 0.1667, 0.6667, 0.2315], ["C", 0.3333, 0.0, 0.2315], ["C", 0.1667, 0.1667, 0.2315], ["C", 0.3333, 0.5, 0.2315], ["C", 0.5, 0.8333, 0.2315], ["C", 0.5, 0.3333, 0.2315], ["C", 0.6667, 0.6667, 0.2315], ["C", 0.8333, 0.0, 0.2315], ["C", 0.6667, 0.1667, 0.2315], ["C", 0.8333, 0.5, 0.2315], ["C", 0.0, 0.8333, 0.2315], ["C", 0.0, 0.3333, 0.2315], ["H", 0.1667, 0.6667, 0.2546], ["H", 0.3333, 0.0, 0.2546], ["H", 0.1667, 0.1667, 0.2546], ["H", 0.3333, 0.5, 0.2546], ["H", 0.5, 0.8333, 0.2546], ["H", 0.5, 0.3333, 0.2546], ["H", 0.6667, 0.6667, 0.2546], ["H", 0.8333, 0.0, 0.2546], ["H", 0.6667, 0.1667, 0.2546], ["H", 0.8333, 0.5, 0.2546], ["H", 0.0, 0.8333, 0.2546], ["H", 0.0, 0.3333, 0.2546], ["O", 0.4754, 0.1606, 0.9174], ["Al", 0.9865, 0.6272, 0.8842], ["Al", 0.8478, 0.669, 0.6988], ["Ba", 0.023, 0.5592, 0.7611], ["Al", 0.0071, 0.823, 0.9445], ["O", 0.7992, 0.0265, 0.8112], ["O", 0.4576, 0.8398, 0.6805], ["N", 0.2864, 0.5799, 0.7763], ["N", 0.9699, 0.863, 0.7098], ["O", 0.2248, 0.7904, 0.7194], ["O", 0.6635, 0.4294, 0.8384], ["O", 0.5801, 0.7247, 0.9106], ["O", 0.0419, 0.2731, 0.7826], ["Al", 0.8516, 0.2078, 0.9052], ["Al", 0.4923, 0.0007, 0.8377], ["O", 0.3476, 0.88, 0.8096], ["Al", 0.2917, 0.1673, 0.6705], ["O", 0.9161, 0.7012, 0.86], ["Al", 0.5636, 0.8847, 0.902], ["Al", 0.5754, 0.4167, 0.6539], ["N", 0.9316, 0.9871, 0.8631], ["Al", 0.3394, 0.2184, 0.9245], ["N", 0.6769, 0.6026, 0.6797], ["Ba", 0.3466, 0.6384, 0.8591], ["O", 0.1267, 0.1609, 0.6771], ["O", 0.7362, 0.1929, 0.7663], ["O", 0.6044, 0.9443, 0.8615], ["Al", 0.3346, 0.4799, 0.948], ["O", 0.9785, 0.0712, 0.7376], ["N", 0.2771, 0.9874, 0.6784], ["Al", 0.2519, 0.9739, 0.7942], ["Al", 0.2362, 0.4114, 0.7993], ["Al", 0.3848, 0.9266, 0.7024], ["O", 0.836, 0.6775, 0.9649], ["O", 0.1803, 0.3477, 0.9654], ["Al", 0.9845, 0.1353, 0.6468], ["N", 0.4817, 0.9879, 0.6295], ["N", 0.3929, 0.3802, 0.8031], ["O", 0.4047, 0.1289, 0.7724], ["Al", 0.8719, 0.023, 0.9487], ["Al", 0.9896, 0.6658, 0.6403], ["O", 0.0051, 0.9927, 0.9667], ["Al", 0.4141, 0.3097, 0.7689], ["N", 0.1648, 0.8345, 0.9631], ["O", 0.3719, 0.0025, 0.8639], ["O", 0.685, 0.3468, 0.9633], ["Al", 0.1435, 0.6671, 0.9483], ["Al", 0.2985, 0.5032, 0.742], ["Al", 0.7018, 0.7079, 0.9402], ["N", 0.3672, 0.4032, 0.9157], ["O", 0.8526, 0.1683, 0.6282], ["O", 0.9627, 0.1362, 0.9173], ["O", 0.1401, 0.3081, 0.6298], ["Al", 0.9965, 0.3769, 0.8461], ["N", 0.0022, 0.6594, 0.9214], ["O", 0.5268, 0.0381, 0.9638], ["O", 0.0501, 0.5295, 0.8674], ["Al", 0.4925, 0.8333, 0.6436], ["Al", 0.9858, 0.0364, 0.6996], ["O", 0.5329, 0.0725, 0.719], ["O", 0.8005, 0.331, 0.9186], ["Al", 0.7342, 0.6139, 0.8459], ["O", 0.5508, 0.4446, 0.7443], ["O", 0.8366, 0.5854, 0.7312], ["O", 0.8828, 0.3455, 0.8156], ["O", 0.3384, 0.6759, 0.6283], ["Al", 0.2559, 0.0799, 0.8611], ["O", 0.8626, 0.0616, 0.6794], ["Al", 0.8535, 0.194, 0.7925], ["Al", 0.5386, 0.533, 0.9004], ["Al", 0.3132, 0.9743, 0.6405], ["Al", 0.713, 0.3429, 0.8114], ["O", 0.151, 0.8228, 0.6257], ["O", 0.6827, 0.056, 0.9165], ["O", 0.1146, 0.4064, 0.7268], ["O", 0.4234, 0.5737, 0.7139], ["O", 0.9966, 0.6765, 0.6774], ["O", 0.357, 0.2609, 0.8608], ["Al", 0.7127, 0.8295, 0.7984], ["Al", 0.6856, 0.6895, 0.6445], ["O", 0.5366, 0.7659, 0.8111], ["Al", 0.0049, 0.0126, 0.8989], ["O", 0.5139, 0.557, 0.9651], ["O", 0.8756, 0.2178, 0.8665], ["O", 0.7549, 0.4783, 0.7855], ["O", 0.8402, 0.1542, 0.9657], ["Al", 0.8007, 0.0355, 0.8509], ["O", 0.331, 0.1898, 0.9625], ["N", 0.4457, 0.3267, 0.6823], ["O", 0.1642, 0.4131, 0.8333], ["O", 0.6955, 0.555, 0.9192], ["O", 0.5033, 0.9014, 0.7617], ["O", 0.2705, 0.3168, 0.7495], ["O", 0.0986, 0.8961, 0.7717], ["O", 0.5291, 0.5204, 0.6288], ["Al", 0.5492, 0.0848, 0.7574], ["O", 0.5945, 0.1592, 0.8193], ["O", 0.9889, 0.5103, 0.9652], ["O", 0.3815, 0.84, 0.9063], ["N", 0.7668, 0.7755, 0.7641], ["O", 0.3154, 0.1407, 0.6297], ["O", 0.1554, 0.9773, 0.8287], ["O", 0.8389, 0.6804, 0.6267], ["Al", 0.8259, 0.4934, 0.9385], ["Ba", 0.6957, 0.1846, 0.6699], ["Al", 0.9681, 0.8748, 0.8405], ["Al", 0.6273, 0.1789, 0.9386], ["Al", 0.3496, 0.9871, 0.903], ["Al", 0.4097, 0.7695, 0.7876], ["O", 0.7978, 0.7639, 0.8225], ["Al", 0.9573, 0.8889, 0.7506], ["Al", 0.122, 0.8398, 0.6979], ["O", 0.5594, 0.5607, 0.8617], ["O", 0.2955, 0.6354, 0.961], ["Ba", 0.2101, 0.5038, 0.6718], ["O", 0.0072, 0.5219, 0.6277], ["O", 0.7081, 0.853, 0.9635], ["O", 0.9937, 0.9975, 0.6275], ["Al", 0.5176, 0.4774, 0.7069], ["Al", 0.4726, 0.3872, 0.8377], ["N", 0.1942, 0.0372, 0.9014], ["Al", 0.0825, 0.2517, 0.7471], ["Al", 0.722, 0.578, 0.7598], ["O", 0.8834, 0.864, 0.9234], ["N", 0.6684, 0.3493, 0.6328], ["Ba", 0.6428, 0.8602, 0.7203], ["N", 0.6518, 0.8259, 0.6307]]}, "structure_after_r2scan": {"lattice_angstrom": [[9.228, 5.328, 0.0], [-9.228, 5.328, 0.0], [0.0, 0.0, 46.238]], "sites_fractional": [["Si", 0.9982, 0.4967, 0.5921], ["Si", 0.1612, 0.827, 0.5891], ["Si", 0.9954, 0.9956, 0.5925], ["Si", 0.1592, 0.3256, 0.5947], ["Si", 0.3314, 0.6644, 0.5925], ["Si", 0.3269, 0.1623, 0.5933], ["Si", 0.4999, 0.4983, 0.5926], ["Si", 0.6639, 0.8328, 0.5936], ["Si", 0.4989, 0.9984, 0.593], ["Si", 0.6652, 0.3327, 0.5967], ["Si", 0.8302, 0.6648, 0.5898], ["Si", 0.833, 0.1643, 0.5935], ["C", 0.1653, 0.6627, 0.5782], ["C", 0.33, 0.9978, 0.5792], ["C", 0.1635, 0.1636, 0.5795], ["C", 0.3298, 0.495, 0.581], ["C", 0.4979, 0.8315, 0.5788], ["C", 0.4962, 0.3293, 0.5806], ["C", 0.6641, 0.6654, 0.5787], ["C", 0.8304, 0.9974, 0.579], ["C", 0.6663, 0.1667, 0.5806], ["C", 0.8312, 0.4976, 0.5793], ["C", 0.9969, 0.8311, 0.5779], ["C", 0.9984, 0.3315, 0.5794], ["Si", 0.1667, 0.6657, 0.5377], ["Si", 0.3331, 0.0, 0.5381], ["Si", 0.1663, 0.1666, 0.5386], ["Si", 0.3323, 0.4984, 0.5389], ["Si", 0.5002, 0.8334, 0.5383], ["Si", 0.4992, 0.3322, 0.539], ["Si", 0.6661, 0.6667, 0.538], ["Si", 0.8323, 0.9995, 0.5384], ["Si", 0.667, 0.167, 0.5392], ["Si", 0.8324, 0.4986, 0.5384], ["Si", 0.9993, 0.8333, 0.5374], ["Si", 0.9997, 0.3329, 0.5385], ["C", 0.1667, 0.5, 0.5247], ["C", 0.3333, 0.8333, 0.5247], ["C", 0.1667, 1.0, 0.5247], ["C", 0.3333, 0.3333, 0.5247], ["C", 0.5, 0.6667, 0.5247], ["C", 0.5, 0.1667, 0.5247], ["C", 0.6667, 0.5, 0.5247], ["C", 0.8333, 0.8333, 0.5247], ["C", 0.6667, 1.0, 0.5247], ["C", 0.8333, 0.3333, 0.5247], ["C", 0.0, 0.6667, 0.5247], ["C", 0.0, 0.1667, 0.5247], ["Si", 0.1667, 0.5, 0.4838], ["Si", 0.3333, 0.8333, 0.4838], ["Si", 0.1667, 1.0, 0.4838], ["Si", 0.3333, 0.3333, 0.4838], ["Si", 0.5, 0.6667, 0.4838], ["Si", 0.5, 0.1667, 0.4838], ["Si", 0.6667, 0.5, 0.4838], ["Si", 0.8333, 0.8333, 0.4838], ["Si", 0.6667, 1.0, 0.4838], ["Si", 0.8333, 0.3333, 0.4838], ["Si", 0.0, 0.6667, 0.4838], ["Si", 0.0, 0.1667, 0.4838], ["C", 0.1667, 0.6667, 0.4701], ["C", 0.3333, 0.0, 0.4701], ["C", 0.1667, 0.1667, 0.4701], ["C", 0.3333, 0.5, 0.4701], ["C", 0.5, 0.8333, 0.4701], ["C", 0.5, 0.3333, 0.4701], ["C", 0.6667, 0.6667, 0.4701], ["C", 0.8333, 0.0, 0.4701], ["C", 0.6667, 0.1667, 0.4701], ["C", 0.8333, 0.5, 0.4701], ["C", 0.0, 0.8333, 0.4701], ["C", 0.0, 0.3333, 0.4701], ["Si", 0.1667, 0.6667, 0.4293], ["Si", 0.3333, 0.0, 0.4293], ["Si", 0.1667, 0.1667, 0.4293], ["Si", 0.3333, 0.5, 0.4293], ["Si", 0.5, 0.8333, 0.4293], ["Si", 0.5, 0.3333, 0.4293], ["Si", 0.6667, 0.6667, 0.4293], ["Si", 0.8333, 0.0, 0.4293], ["Si", 0.6667, 0.1667, 0.4293], ["Si", 0.8333, 0.5, 0.4293], ["Si", 0.0, 0.8333, 0.4293], ["Si", 0.0, 0.3333, 0.4293], ["C", 1.0, 0.5, 0.4158], ["C", 0.1667, 0.8333, 0.4158], ["C", 0.0, 0.0, 0.4158], ["C", 0.1667, 0.3333, 0.4158], ["C", 0.3333, 0.6667, 0.4158], ["C", 0.3333, 0.1667, 0.4158], ["C", 0.5, 0.5, 0.4158], ["C", 0.6667, 0.8333, 0.4158], ["C", 0.5, 1.0, 0.4158], ["C", 0.6667, 0.3333, 0.4158], ["C", 0.8333, 0.6667, 0.4158], ["C", 0.8333, 0.1667, 0.4158], ["Si", 1.0, 0.5, 0.3749], ["Si", 0.1667, 0.8333, 0.3749], ["Si", 0.0, 0.0, 0.3749], ["Si", 0.1667, 0.3333, 0.3749], ["Si", 0.3333, 0.6667, 0.3749], ["Si", 0.3333, 0.1667, 0.3749], ["Si", 0.5, 0.5, 0.3749], ["Si", 0.6667, 0.8333, 0.3749], ["Si", 0.5, 1.0, 0.3749], ["Si", 0.6667, 0.3333, 0.3749], ["Si", 0.8333, 0.6667, 0.3749], ["Si", 0.8333, 0.1667, 0.3749], ["C", 0.1667, 0.6667, 0.3612], ["C", 0.3333, 0.0, 0.3612], ["C", 0.1667, 0.1667, 0.3612], ["C", 0.3333, 0.5, 0.3612], ["C", 0.5, 0.8333, 0.3612], ["C", 0.5, 0.3333, 0.3612], ["C", 0.6667, 0.6667, 0.3612], ["C", 0.8333, 0.0, 0.3612], ["C", 0.6667, 0.1667, 0.3612], ["C", 0.8333, 0.5, 0.3612], ["C", 0.0, 0.8333, 0.3612], ["C", 0.0, 0.3333, 0.3612], ["H", 0.1667, 0.6667, 0.3381], ["H", 0.3333, 0.0, 0.3381], ["H", 0.1667, 0.1667, 0.3381], ["H", 0.3333, 0.5, 0.3381], ["H", 0.5, 0.8333, 0.3381], ["H", 0.5, 0.3333, 0.3381], ["H", 0.6667, 0.6667, 0.3381], ["H", 0.8333, 0.0, 0.3381], ["H", 0.6667, 0.1667, 0.3381], ["H", 0.8333, 0.5, 0.3381], ["H", 0.0, 0.8333, 0.3381], ["H", 0.0, 0.3333, 0.3381], ["Si", 0.997, 0.4981, 0.001], ["Si", 0.171, 0.8374, 0.9992], ["Si", 0.005, 0.9999, 0.0022], ["Si", 0.1667, 0.3326, 0.0003], ["Si", 0.3284, 0.662, 0.9984], ["Si", 0.333, 0.1704, 0.9973], ["Si", 0.5051, 0.509, 0.0004], ["Si", 0.6724, 0.8367, 0.9998], ["Si", 0.5037, 0.0069, 0.9983], ["Si", 0.6683, 0.3343, 0.9996], ["Si", 0.8362, 0.6688, 0.0018], ["Si", 0.8349, 0.1656, 0.0006], ["C", 0.1672, 0.6667, 0.0131], ["C", 0.3365, 0.0048, 0.0125], ["C", 0.1688, 0.1681, 0.0139], ["C", 0.3348, 0.5016, 0.0136], ["C", 0.4998, 0.833, 0.0105], ["C", 0.5018, 0.3373, 0.0118], ["C", 0.6708, 0.671, 0.0141], ["C", 0.8358, 0.0003, 0.0145], ["C", 0.6696, 0.1694, 0.0137], ["C", 0.8324, 0.5005, 0.0139], ["C", 0.0031, 0.8332, 0.0146], ["C", 0.0004, 0.3337, 0.0136], ["Si", 0.1672, 0.6667, 0.0541], ["Si", 0.3339, 0.0013, 0.0536], ["Si", 0.1674, 0.1669, 0.0544], ["Si", 0.3334, 0.5004, 0.0544], ["Si", 0.4994, 0.8329, 0.0533], ["Si", 0.4999, 0.3335, 0.0536], ["Si", 0.6674, 0.6675, 0.0548], ["Si", 0.8335, 0.9998, 0.0548], ["Si", 0.667, 0.1673, 0.0543], ["Si", 0.8328, 0.4997, 0.0547], ["Si", 0.0008, 0.8332, 0.0549], ["Si", 0.9999, 0.3332, 0.0544], ["C", 0.1667, 0.5, 0.068], ["C", 0.3333, 0.8333, 0.068], ["C", 0.1667, 1.0, 0.068], ["C", 0.3333, 0.3333, 0.068], ["C", 0.5, 0.6667, 0.068], ["C", 0.5, 0.1667, 0.068], ["C", 0.6667, 0.5, 0.068], ["C", 0.8333, 0.8333, 0.068], ["C", 0.6667, 1.0, 0.068], ["C", 0.8333, 0.3333, 0.068], ["C", 0.0, 0.6667, 0.068], ["C", 0.0, 0.1667, 0.068], ["Si", 0.1667, 0.5, 0.1089], ["Si", 0.3333, 0.8333, 0.1089], ["Si", 0.1667, 1.0, 0.1089], ["Si", 0.3333, 0.3333, 0.1089], ["Si", 0.5, 0.6667, 0.1089], ["Si", 0.5, 0.1667, 0.1089], ["Si", 0.6667, 0.5, 0.1089], ["Si", 0.8333, 0.8333, 0.1089], ["Si", 0.6667, 1.0, 0.1089], ["Si", 0.8333, 0.3333, 0.1089], ["Si", 0.0, 0.6667, 0.1089], ["Si", 0.0, 0.1667, 0.1089], ["C", 0.1667, 0.6667, 0.1225], ["C", 0.3333, 0.0, 0.1225], ["C", 0.1667, 0.1667, 0.1225], ["C", 0.3333, 0.5, 0.1225], ["C", 0.5, 0.8333, 0.1225], ["C", 0.5, 0.3333, 0.1225], ["C", 0.6667, 0.6667, 0.1225], ["C", 0.8333, 0.0, 0.1225], ["C", 0.6667, 0.1667, 0.1225], ["C", 0.8333, 0.5, 0.1225], ["C", 0.0, 0.8333, 0.1225], ["C", 0.0, 0.3333, 0.1225], ["Si", 0.1667, 0.6667, 0.1634], ["Si", 0.3333, 0.0, 0.1634], ["Si", 0.1667, 0.1667, 0.1634], ["Si", 0.3333, 0.5, 0.1634], ["Si", 0.5, 0.8333, 0.1634], ["Si", 0.5, 0.3333, 0.1634], ["Si", 0.6667, 0.6667, 0.1634], ["Si", 0.8333, 0.0, 0.1634], ["Si", 0.6667, 0.1667, 0.1634], ["Si", 0.8333, 0.5, 0.1634], ["Si", 0.0, 0.8333, 0.1634], ["Si", 0.0, 0.3333, 0.1634], ["C", 1.0, 0.5, 0.1769], ["C", 0.1667, 0.8333, 0.1769], ["C", 0.0, 0.0, 0.1769], ["C", 0.1667, 0.3333, 0.1769], ["C", 0.3333, 0.6667, 0.1769], ["C", 0.3333, 0.1667, 0.1769], ["C", 0.5, 0.5, 0.1769], ["C", 0.6667, 0.8333, 0.1769], ["C", 0.5, 1.0, 0.1769], ["C", 0.6667, 0.3333, 0.1769], ["C", 0.8333, 0.6667, 0.1769], ["C", 0.8333, 0.1667, 0.1769], ["Si", 1.0, 0.5, 0.2178], ["Si", 0.1667, 0.8333, 0.2178], ["Si", 0.0, 0.0, 0.2178], ["Si", 0.1667, 0.3333, 0.2178], ["Si", 0.3333, 0.6667, 0.2178], ["Si", 0.3333, 0.1667, 0.2178], ["Si", 0.5, 0.5, 0.2178], ["Si", 0.6667, 0.8333, 0.2178], ["Si", 0.5, 1.0, 0.2178], ["Si", 0.6667, 0.3333, 0.2178], ["Si", 0.8333, 0.6667, 0.2178], ["Si", 0.8333, 0.1667, 0.2178], ["C", 0.1667, 0.6667, 0.2315], ["C", 0.3333, 0.0, 0.2315], ["C", 0.1667, 0.1667, 0.2315], ["C", 0.3333, 0.5, 0.2315], ["C", 0.5, 0.8333, 0.2315], ["C", 0.5, 0.3333, 0.2315], ["C", 0.6667, 0.6667, 0.2315], ["C", 0.8333, 0.0, 0.2315], ["C", 0.6667, 0.1667, 0.2315], ["C", 0.8333, 0.5, 0.2315], ["C", 0.0, 0.8333, 0.2315], ["C", 0.0, 0.3333, 0.2315], ["H", 0.1667, 0.6667, 0.2546], ["H", 0.3333, 0.0, 0.2546], ["H", 0.1667, 0.1667, 0.2546], ["H", 0.3333, 0.5, 0.2546], ["H", 0.5, 0.8333, 0.2546], ["H", 0.5, 0.3333, 0.2546], ["H", 0.6667, 0.6667, 0.2546], ["H", 0.8333, 0.0, 0.2546], ["H", 0.6667, 0.1667, 0.2546], ["H", 0.8333, 0.5, 0.2546], ["H", 0.0, 0.8333, 0.2546], ["H", 0.0, 0.3333, 0.2546], ["O", 0.4659, 0.1467, 0.9175], ["Al", 0.9794, 0.6086, 0.8843], ["Al", 0.8407, 0.6546, 0.6987], ["Ba", 0.0157, 0.5411, 0.7612], ["Al", 0.0027, 0.8126, 0.9444], ["O", 0.7899, 0.0035, 0.8113], ["O", 0.4515, 0.825, 0.6802], ["N", 0.2749, 0.5576, 0.7769], ["N", 0.9634, 0.8478, 0.7099], ["O", 0.2173, 0.7727, 0.7184], ["O", 0.6551, 0.4094, 0.8372], ["O", 0.5732, 0.7103, 0.9109], ["O", 0.0336, 0.2509, 0.7828], ["Al", 0.8387, 0.191, 0.9048], ["Al", 0.4803, 0.9792, 0.8386], ["O", 0.3377, 0.8587, 0.8102], ["Al", 0.2857, 0.1564, 0.6703], ["O", 0.9072, 0.6797, 0.8601], ["Al", 0.5525, 0.868, 0.9028], ["Al", 0.5699, 0.4075, 0.6536], ["N", 0.92, 0.9655, 0.8633], ["Al", 0.3309, 0.2057, 0.9246], ["N", 0.6697, 0.5927, 0.6797], ["Ba", 0.3373, 0.6131, 0.8601], ["O", 0.1206, 0.1484, 0.6775], ["O", 0.7249, 0.1678, 0.7671], ["O", 0.5913, 0.9215, 0.862], ["Al", 0.3326, 0.4715, 0.9481], ["O", 0.9671, 0.052, 0.7377], ["N", 0.2724, 0.9759, 0.6786], ["Al", 0.2424, 0.9529, 0.7946], ["Al", 0.2251, 0.3884, 0.7997], ["Al", 0.3779, 0.911, 0.702], ["O", 0.8327, 0.6687, 0.9651], ["O", 0.1784, 0.3412, 0.9656], ["Al", 0.9804, 0.1276, 0.647], ["N", 0.4798, 0.982, 0.6299], ["N", 0.3818, 0.357, 0.8029], ["O", 0.3948, 0.1071, 0.7726], ["Al", 0.866, 0.0131, 0.9492], ["Al", 0.9862, 0.6587, 0.64], ["O", 0.0009, 0.9855, 0.9666], ["Al", 0.404, 0.2888, 0.7685], ["N", 0.1608, 0.8263, 0.9628], ["O", 0.36, 0.9805, 0.8648], ["O", 0.6817, 0.3385, 0.9634], ["Al", 0.1413, 0.6591, 0.9483], ["Al", 0.2889, 0.4836, 0.7422], ["Al", 0.6968, 0.6963, 0.9407], ["N", 0.3603, 0.3917, 0.9155], ["O", 0.8504, 0.1633, 0.6286], ["O", 0.9495, 0.1193, 0.9169], ["O", 0.1382, 0.3025, 0.6301], ["Al", 0.9854, 0.3544, 0.8462], ["N", 0.9992, 0.6479, 0.9213], ["O", 0.5219, 0.0308, 0.9641], ["O", 0.0389, 0.5072, 0.8675], ["Al", 0.4898, 0.8259, 0.6433], ["Al", 0.9785, 0.0216, 0.6995], ["O", 0.5251, 0.0533, 0.7194], ["O", 0.793, 0.3179, 0.9185], ["Al", 0.7262, 0.5925, 0.8458], ["O", 0.5405, 0.4249, 0.7439], ["O", 0.8276, 0.5651, 0.7304], ["O", 0.8735, 0.323, 0.8154], ["O", 0.3354, 0.6703, 0.6282], ["Al", 0.2458, 0.0596, 0.8616], ["O", 0.8566, 0.0492, 0.6794], ["Al", 0.8455, 0.1711, 0.7926], ["Al", 0.5348, 0.5188, 0.9008], ["Al", 0.3104, 0.9668, 0.6404], ["Al", 0.7029, 0.3183, 0.8108], ["O", 0.1476, 0.8165, 0.6259], ["O", 0.6693, 0.0421, 0.9163], ["O", 0.1045, 0.388, 0.7271], ["O", 0.4143, 0.5571, 0.7143], ["O", 0.9894, 0.6629, 0.6772], ["O", 0.3511, 0.24, 0.8607], ["Al", 0.7036, 0.8064, 0.7983], ["Al", 0.6822, 0.6818, 0.6443], ["O", 0.5279, 0.7427, 0.8112], ["Al", 0.9944, 0.9963, 0.8989], ["O", 0.512, 0.5499, 0.9651], ["O", 0.8619, 0.1955, 0.8663], ["O", 0.7439, 0.4511, 0.7843], ["O", 0.8352, 0.1457, 0.9657], ["Al", 0.7876, 0.012, 0.851], ["O", 0.3279, 0.1826, 0.9626], ["N", 0.4411, 0.3149, 0.6818], ["O", 0.1536, 0.3898, 0.8338], ["O", 0.6912, 0.5427, 0.9196], ["O", 0.4914, 0.8783, 0.7619], ["O", 0.2608, 0.2962, 0.7491], ["O", 0.0896, 0.8758, 0.7719], ["O", 0.5265, 0.5141, 0.6287], ["Al", 0.5387, 0.0619, 0.7576], ["O", 0.5839, 0.1371, 0.8203], ["O", 0.9859, 0.5028, 0.9652], ["O", 0.3701, 0.8218, 0.9076], ["N", 0.7578, 0.7532, 0.7638], ["O", 0.3119, 0.1328, 0.6298], ["O", 0.1454, 0.9554, 0.8292], ["O", 0.8369, 0.676, 0.6268], ["Al", 0.8236, 0.4826, 0.939], ["Ba", 0.69, 0.1762, 0.6698], ["Al", 0.9577, 0.8539, 0.8407], ["Al", 0.6195, 0.1694, 0.9387], ["Al", 0.339, 0.97, 0.9041], ["Al", 0.4003, 0.7473, 0.7881], ["O", 0.7897, 0.7421, 0.8223], ["Al", 0.9485, 0.8697, 0.7507], ["Al", 0.1157, 0.8258, 0.6975], ["O", 0.5529, 0.5397, 0.8619], ["O", 0.2933, 0.6283, 0.9612], ["Ba", 0.207, 0.4983, 0.6714], ["O", 0.006, 0.5165, 0.6276], ["O", 0.7041, 0.8443, 0.9636], ["O", 0.9913, 0.9925, 0.6274], ["Al", 0.51, 0.4631, 0.7067], ["Al", 0.4646, 0.3653, 0.8374], ["N", 0.1848, 0.0221, 0.9019], ["Al", 0.0733, 0.2325, 0.7469], ["Al", 0.713, 0.5553, 0.7593], ["O", 0.8769, 0.8498, 0.9237], ["N", 0.6661, 0.3428, 0.6329], ["Ba", 0.6355, 0.8434, 0.7199], ["N", 0.6493, 0.8194, 0.6308]]}, "definitions": "The barrier for holes is the channel's valence edge less the insulator's, and that for electrons is the insulator's conduction edge less the channel's. By our own rule, the glass's valence edge passes over one filled level for every 20 anions, which in oxides usually puts it 0.2 to 0.7 eV under the highest, and with nitrogen can put it further. Its conduction edge passes over up to as many empty levels that are spread over fewer than ten atoms.", "run_times": ["r²SCAN and HSE06 on the channel's crystal (8 atoms): 8 s on 16 vCPUs (Intel Xeon).", "melt, quench and vibrations of the glass with PET-MAD, 6 runs (123 atoms): 1,304 to 2,643 s each on 4 vCPUs (AMD EPYC, Intel Xeon).", "r²SCAN relaxation of the glass in the DFT code, 6 runs (123 atoms): 203 to 426 s each on 16 vCPUs (AMD EPYC, Intel Xeon).", "levels of the glass in the DFT code, once with HSE06 and twice with dielectric-dependent PBE0, 6 runs (123 atoms): 145 to 244 s each on 16 vCPUs (AMD EPYC).", "melt and quench of the insulator on the channel with PET-MAD, 10 runs (295 atoms): 1,036 to 1,974 s each on 16 vCPUs (AMD EPYC, Intel Xeon).", "r²SCAN relaxation of the stack in the DFT code, 10 runs (391 atoms): 202 to 353 s each on 16 vCPUs (AMD EPYC, Intel Xeon)."]}